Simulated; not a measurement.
{"formula": "KF", "space_group": "Fm-3m", "property": "the elastic constants, and the bulk, shear and Young's moduli, in a hybrid", "method": {"name": "small strains in a hybrid, starting from the crystal as relaxed in B3LYP", "program": "dft", "run_in": "B3LYP", "as_run": ["The DFT code strained the relaxed crystal in B3LYP. Its stresses are corrected for a coarse k-mesh by runs of r²SCAN."], "in_general": "The crystal is strained slightly along each independent direction, in the hybrid that relaxed it and its own magnetic order. Each cell's atoms are relaxed on a coarse k-mesh, and r²SCAN's change of stress on a fine one corrects for that, except in a magnetic or correlated insulator, or where a strain nearly closes r²SCAN's gap. The moduli are Hill's means at 0 K. The DFT code relaxes the crystal and each strained cell's atoms, and gives the stresses. Our own scripts combine them and fit the constants."}, "notes": ["The DFT code strained the relaxed crystal in B3LYP. Its stresses are corrected for a coarse k-mesh by runs of r²SCAN."], "values": {"bulk_modulus_in_GPa": 31, "shear_modulus_in_GPa": 18, "Young's_modulus_in_GPa": 45}, "structure": {"cell": {"a": 5.395}, "sites": [["K", "4a", 0, 0, 0], ["F", "4b", 0.5, 0.5, 0.5]], "relaxed_in": "B3LYP", "starting_structure": "a measured one from the Crystallography Open Database"}, "notes_on_the_results": {"notes": ["Elastic constants in GPa (atoms relaxed under strains of about 1%): C₁₁ = 64.4, C₁₂ = 14.8, C₄₄ = 14.5.", "A polycrystal, by Hill's mean: bulk modulus 31.3 GPa, shear modulus 18.0 GPa, Young's modulus 45.3 GPa, Poisson's ratio 0.26.", "Held at the hybrid's lattice and not its own, and with its atoms relaxed, r²SCAN gives a bulk modulus of 28.4 GPa and a shear modulus of 16.8 GPa."]}, "run_times": {"this_calculation": ["r²SCAN relaxation in a fixed cell for the elastic constants, 3 runs (2 atoms, 432 k-points, 1 step): 1 to 2 s each on 4 vCPUs (AMD EPYC), summing to 5 s.", "B3LYP relaxation in a fixed cell for the elastic constants, 2 runs (2 atoms, 4×4×4 k-mesh, 1 step): 8 s each on 16 vCPUs (AMD EPYC).", "r²SCAN single point for the elastic constants, 4 runs (2 atoms): from 1 s (4×4×4 k-mesh) to 3 s (432 k-points) on 4 vCPUs (AMD EPYC), summing to 8 s.", "Together these used 5.1 vCPU-minutes."]}}